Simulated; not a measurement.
{"formula": "ZnF2", "space_group": "P4_2/mnm", "property": "the electronic and static permittivities, Born charges and optical vibrations at Γ", "method": {"name": "the dielectric response, starting from the crystal as relaxed in B3LYP", "program": "our DFT code", "run_in": "B3LYP", "as_run": ["Our DFT code calculated the response to a field and the vibrations at Γ by perturbation theory in B3LYP, for the relaxed crystal."], "by_quantity": ["birefringence: B3LYP, of the electrons alone, at long wavelengths; in size", "refractive index: B3LYP, of the electrons alone, at long wavelengths"], "in_general": "Perturbation theory gives the electronic permittivity and, except in most magnets, the Born charges. Where it can't take the ground state's functional, another stands in. Harmonic vibrations give the ions' part. Against measurements, r²SCAN's electronic permittivity was typically 5% off (HSE06's 2%), at worst 31% high or 66% low, and the top frequency 3%. Across 120 crystals, r²SCAN's static permittivity was typically 4% off below 20, and 21% above. Our DFT code gives the electrons' response and force constants. A repeat uses VASP. Our own scripts take slopes where runs give only forces or Berry phases, impose symmetry and sum rules, find the modes, and apply Gonze and Lee's formulas."}, "notes": ["Our DFT code calculated the response to a field and the vibrations at Γ by perturbation theory in B3LYP, for the relaxed crystal."], "structure": {"cell": {"a": 4.772, "c": 3.162}, "sites": [["Zn", "2a", 0, 0, 0], ["F", "4f", 0.3039, 0.3039, 0]], "relaxed_in": "B3LYP", "starting_structure": "a measured one from the Crystallography Open Database"}, "values": {"electronic_permittivity": 2.31, "static_permittivity": 7.9, "refractive_index": 1.521, "birefringence": 0.033, "lowest_optical_vibration_at_Γ_in_cm⁻¹": 80, "highest_vibration_at_Γ_without_the_longitudinal_shift_in_cm⁻¹": 503, "highest_vibration_at_Γ_with_the_longitudinal_shift_in_cm⁻¹": 503}, "notes_on_the_results": {"notes": ["Electronic permittivity ε∞, with the ions held: 2.28 in the plane of a and b and 2.38 along c, with a mean of 2.31. Well below the gap and above the vibrations, the mean gives a refractive index of 1.521, and the birefringence is 0.033, with the higher index for a field along c.", "Born charges in e, as means over directions: Zn +2.31, F −1.16 (principal values −1.53, −1.22 and −0.72).", "Static permittivity, with the ions free and the cell held: 8.40 in the plane of a and b and 6.80 along c, with a mean of 7.87. Of the 5.56 that the ions add to the mean, 3.06 comes from the vibration at 172 cm⁻¹ (kinetic energy 72% F and 28% Zn), 1.47 from that at 276 cm⁻¹ (63% F and 37% Zn) and 0.84 from that at 357 cm⁻¹ (90% F and 10% Zn). The polar vibrations' mean frequency, weighted by what each adds and taken over inverse squares, is 205 cm⁻¹.", "Optical vibrations at Γ, without the longitudinal shift, in cm⁻¹: 80, 120, 172* (×2), 230 (×2), 234* (×2), 256, 276*, 320, 339, 357* (×2), 503. Those marked * are infrared-active. The lowest one's kinetic energy is 100% F, and the highest one's 100% F. With the field that a long polar wave brings, the polar vibrations reach 483 cm⁻¹ at most, so the highest frequency is still the 503 of one that isn't polar."]}, "run_times": {"this_calculation": ["Our DFT code, B3LYP DFPT Γ-point phonons with their ground state (6 atoms, 175 k-points): 2.1 min on 16 vCPUs (Intel Xeon).", "Our DFT code, B3LYP single point (6 atoms, 45 k-points): 10 s on 16 vCPUs (Intel Xeon).", "Our DFT code, B3LYP DFPT permittivity and Born charges with their ground state (6 atoms, 45 k-points): 22 s on 16 vCPUs (Intel Xeon).", "Together these used 42 vCPU-minutes."]}}